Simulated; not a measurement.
{"formula": "Cs2GeI2Br2", "space_group": "I4/mmm", "property": "electric field gradients and quadrupole couplings", "method": {"name": "r²SCAN+rVV10", "program": "dft", "known_error": "In our tests on 74 crystals, 83 quadrupole couplings of various elements lay typically 10% from the measured ones, and within 25% four times in five, though small ones can be far off."}, "notes": ["The gradients are for atoms at rest. Vzz is the tensor's principal value of largest size. A coupling is the size of eQVzz/h, for the isotope's tabulated quadrupole moment Q (Stone, IAEA, INDC(NDS)-0833, 2021).", "Spin–orbit coupling is left out, which can move the gradients at and beside I. In our tests it moved some heavy elements' by next to nothing, and Bi's in Bi₂Se₃ by over half.", "The remaining notes are on the crystal's structure and ground state.", "The gap of a halide in r²SCAN+rVV10 is typically 25 to 35% too narrow, by our tests."], "values": {"sites": {"Cs": {"Vzz_1e21_V_per_m2": 0.75, "asymmetry": 0.0, "isotope": "133Cs", "quadrupole_coupling_size_MHz": 0.062, "highest_NQR_line_MHz": 0.013}, "Ge": {"Vzz_1e21_V_per_m2": -2.75, "asymmetry": 0.0, "isotope": "73Ge", "quadrupole_coupling_size_MHz": 13.0, "highest_NQR_line_MHz": 2.17}, "I": {"Vzz_1e21_V_per_m2": 23.7, "asymmetry": 0.0, "isotope": "127I", "quadrupole_coupling_size_MHz": 394, "highest_NQR_line_MHz": 118}, "Br": {"Vzz_1e21_V_per_m2": 30.1, "asymmetry": 0.11, "Vzz_axis": "at right angles to c (towards a neighbouring Ge)", "isotope": "79Br", "quadrupole_coupling_size_MHz": 225, "highest_NQR_line_MHz": 113}}}, "structure": {"cell": {"a": 5.533, "c": 18.696}, "sites": [["Cs", "4e", 0, 0, 0.3657], ["Ge", "2a", 0, 0, 0], ["I", "4e", 0, 0, 0.1613], ["Br", "4c", 0, 0.5, 0]], "relaxed_in": "r²SCAN+rVV10", "starting_structure": "a calculated one from the Open Quantum Materials Database"}, "ground_state": {"method": "r²SCAN+rVV10", "program": "dft", "energy_above_hull_meV_per_atom": 0, "magnetic_order": "none"}, "notes_on_the_results": {"notes": ["Among the atoms of Br, Vzz lies along 2 different directions.", "By Löwdin's projections, Br's p orbital along the axis of Vzz holds 1.57 electrons, and the two across it 1.86 each on average. These counts move charge from anions to cations, so they compare only between sites with like neighbours, and to about 0.03 electron. In our tests such counts followed large changes of a gradient, but not always those of about 10%."]}, "run_times": {"this_property": ["r²SCAN+rVV10 single point with electric field gradients (7 atoms, 147 k-points): 22 s on 4 vCPUs (Intel Xeon).", "r²SCAN+rVV10 single point (7 atoms, 147 k-points): 24 s on 4 vCPUs (Intel Xeon).", "Together these used 3.1 vCPU-minutes."]}}